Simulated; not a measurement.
{"formula": "Sr2Ca2Bi2Se", "space_group": "I4/mmm", "property": "large polarons", "method": {"name": "r²SCAN+rVV10, by Fröhlich's model and Feynman's solution of it, from the band masses, the Born charges and the vibrations at Γ, with the response to a field in r²SCAN", "program": "dft", "known_error": "In our tests on six simple semiconductors and halides, the electrons' coupling lay within 20% of the value that follows from measurements in five (listed by Devreese, arXiv:cond-mat/0004497) and was half of it in CuCl (whose measured phonon we took from memory), and holes, edges of d or f bands and compounds of Pb, Bi or Po weren't tested."}, "notes": ["Spin–orbit coupling is left out. Where an edge is made of the levels of Bi or Se, other than s levels, it can change that carrier's mass severalfold, and the other values change with the mass.", "Masses are in electron masses, at the polar phonons' energy from each band edge, and α is the Fröhlich coupling. The model leaves out short-range forces, which can trap a carrier whatever its α.", "Here k is in the reciprocal vectors of the cell that is given.", "The remaining notes are on the crystal's structure and ground state.", "The ground state's two gaps alone don't show whether spin–orbit coupling has inverted the bands.", "Without spin–orbit coupling, the gap in r²SCAN+rVV10 of a compound of Pb, Bi or Po can be far wider than the real one, as it is in PbTe and Bi₂Te₃.", "With spin–orbit coupling a gap in r²SCAN+rVV10 is usually too narrow, unless the bands are inverted, so it needn't be nearer the real one than the gap without."], "caution": "Some of these results are doubtful; see the notes after them.", "structure": {"cell": {"a": 5.328, "c": 17.425}, "sites": [["Sr", "4e", 0, 0, 0.1771], ["Ca", "4c", 0, 0.5, 0], ["Bi", "4e", 0, 0, 0.3696], ["Se", "2a", 0, 0, 0]], "relaxed_in": "r²SCAN+rVV10", "starting_structure": "a calculated one from the Alexandria database"}, "values": {"electron_frohlich_coupling": null, "electron_polaron_binding_meV": null, "electron_polaron_mass_m_e": null, "hole_frohlich_coupling": null, "hole_polaron_binding_meV": null, "hole_polaron_mass_m_e": null, "mean_longitudinal_polar_phonon_meV": null}, "ground_state": {"method": "r²SCAN+rVV10", "program": "dft", "energy_above_hull_meV_per_atom": 77, "magnetic_order": "none"}, "notes_on_the_results": {"notes": ["A polar vibration is so soft that the coupling depends on small errors in the forces. The lowest polar one lies at 34 cm⁻¹, and its kinetic energy is 75% Sr and 23% Bi. Adding (2.5 meV)² to the square of each vibration's energy changes the coupling by more than our limit of 8%.", "ε∞ is 9.61 and ε₀ is 41.3, and 1/ε∞ − 1/ε₀, as a mean over directions, is 0.0775. The longitudinal polar modes that screen most lie between 6 and 20 meV. One mean stands for them only roughly. Of all this, only ε∞ counts as a value.", "Electrons, at Γ: the conductivity mass is 0.10, and α uses ⟨√m⟩² = 0.10. Summed over the polar modes, α is 0.81, and with a mean phonon of 13 meV the length √(ħ/2mω) is 53.7 Å. The polaron is bound by 10.8 meV, and its mass is 0.11. Another valley at the zone-boundary point k = (0, 0, 1), 0.06 eV further from the gap, is left out. None of these numbers for the electrons counts as a value, since they rest on that soft vibration.", "Holes, at Γ: the conductivity mass is 0.31, and α uses ⟨√m⟩² = 0.59. Summed over the polar modes, α is 2.03, and with a mean phonon of 13 meV the length √(ħ/2mω) is 22.1 Å. The polaron is bound by 27.6 meV, and its mass is 0.84. With the band's anisotropy, the coupling is taken to add to the polaron's mass as α = 4.17 would in a round band. By direction and band, the masses run from about 0.084 to 2.5 or more, so one mass stands for them only roughly. None of these numbers for the holes counts as a value, since they rest on that soft vibration.", "With so narrow a calculated gap, ε∞ and a light band's mass can be far off, and the polarons' values with them."]}, "run_times": {"this_property": ["r²SCAN+rVV10 finite-difference Γ-point phonons with their ground state, 2 runs (7 atoms): 27 s (100 k-points) and 2.5 min (392 k-points) on 16 vCPUs (Intel Xeon).", "r²SCAN DFPT permittivity and Born charges with their ground state (7 atoms, 100 k-points, further k-points of its own for the field's response): 22 s on 16 vCPUs (AMD EPYC).", "r²SCAN+rVV10 single point with band energies, 3 runs (7 atoms, 100 k-points): from 14 s (bands at 3 k-points) to 26 s (bands at 49 k-points) on 4 vCPUs (Intel Xeon), summing to 57 s.", "Together these used 57 vCPU-minutes."]}}